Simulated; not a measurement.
{"formula": "ScZrAu4", "space_group": "P4/mmm", "property": "electric field gradients and quadrupole couplings", "method": {"name": "r²SCAN", "program": "dft", "known_error": "These runs use's own PAW data, which differ from the ground state's."}, "notes": ["The gradients are for atoms at rest. Vzz is the tensor's principal value of largest size. A coupling is the size of eQVzz/h, for the isotope's tabulated quadrupole moment Q (Stone, IAEA, INDC(NDS)-0833, 2021). A site's number counts its element's sites in the structure's order.", "Spin–orbit coupling is left out, which can move the gradients at and beside Au. In our tests it moved some heavy elements' by next to nothing, and Bi's in Bi₂Se₃ by over half."], "caution": "Some of these results are doubtful; see the notes after them.", "values": {"sites": {"Sc": {"Vzz_1e21_V_per_m2": -0.54, "asymmetry": 0.0, "isotope": "45Sc", "quadrupole_coupling_size_MHz": 2.87, "highest_NQR_line_MHz": 0.614}, "Zr": {"Vzz_1e21_V_per_m2": -3.29, "asymmetry": 0.0, "isotope": "91Zr", "quadrupole_coupling_size_MHz": 14.0, "highest_NQR_line_MHz": 4.2}, "Au1": {"Vzz_1e21_V_per_m2": -4.95, "asymmetry": 0.0, "Vzz_axis": "along c (along its bonds to Au and Sc)", "isotope": "197Au", "quadrupole_coupling_size_MHz": 65.5, "highest_NQR_line_MHz": 32.8}, "Au2": {"Vzz_1e21_V_per_m2": -18.2, "asymmetry": 0.0, "Vzz_axis": "along c (along its bonds to Au and Zr)", "isotope": "197Au", "quadrupole_coupling_size_MHz": 240, "highest_NQR_line_MHz": 120}}}, "structure": {"cell": {"a": 3.565, "c": 8.744}, "sites": [["Sc", "1a", 0, 0, 0], ["Zr", "1d", 0.5, 0.5, 0.5], ["Au", "2g", 0, 0, 0.3331], ["Au", "2h", 0.5, 0.5, 0.1639]], "relaxed_in": "r²SCAN", "starting_structure": "a calculated one from the Open Quantum Materials Database"}, "ground_state": {"method": "r²SCAN", "program": "dft", "energy_above_hull_meV_per_atom": 0, "magnetic_order": "none"}, "notes_on_the_results": {"notes": ["By Löwdin's projections in the DFT code, Au1's d orbitals hold 9.58 electrons, and dxy + dx²−y² − (dxz + dyz)/2 − dz² is +0.02, with z along the axis of Vzz; Au2's d orbitals hold 9.63 electrons, and dxy + dx²−y² − (dxz + dyz)/2 − dz² is +0.04, with z along the axis of Vzz. These counts move charge from anions to cations, so they compare only between sites with like neighbours, and to about 0.03 electron. A positive imbalance makes Vzz more positive, but uneven p orbitals, which aren't counted, often outweigh it.", "The gradient at Au1 and Au2 is less sure than the known error says. Those of linear gold(I) were 11 to 38% too small, and those of square-planar gold(III) up to 1.9 mm/s off, most of all where the measured one is near zero.", "At Sc and Zr, a coarser mesh of k-points may change the gradient by up to a quarter, or by 0.04 × 10²¹ V/m² where it is small."]}, "run_times": {"this_property": ["r²SCAN single point with electric field gradients (6 atoms, 3,468 k-points): 44 s on 4 vCPUs (Intel Xeon).", "r²SCAN single point with electric field gradients on a coarser k-mesh as a check (6 atoms, 1,620 k-points): 18 s on 4 vCPUs (Intel Xeon).", "r²SCAN single point (6 atoms, 768 k-points): 13 s on 4 vCPUs (AMD EPYC).", "Together these used 5.0 vCPU-minutes."]}}